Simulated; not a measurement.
{"formula": "Sc5P2", "space_group": "P-1", "property": "orbital make-up of the electronic states", "method": {"name": "r²SCAN, with Löwdin's projections of the states", "program": "our DFT code", "known_error": "In our tests on 61 crystals, our DFT code and VASP agreed within 0.05 eV on a centre and 1 point on a share nine times in ten, but another choice of orbitals often changes a share by 10 to 60% of itself, and typically moves a centre by 0.1 eV, or by 0.3 for an early metal's d and 0.7 for a metal's p."}, "notes": ["Our DFT code projects the states on free atoms' orbitals, made orthogonal by Löwdin's method, and our own script averages over energy, so counts and shares are approximate.", "A shell's centre is the mean energy of the middle 80% of its filled states, over all its element's atoms, and its marks are the means around their 10% and 90% points. Its count includes its share of the bonds, so a formally empty shell has one too.", "Energies are from the Fermi level, and states are counted down to −17 eV. A shell may have gaps between its marks, so its centre is a mean and needn't be a level. Weight in a distant band can pull a mark far out, and the centre too.", "Densities of states are of both spins, and are converged to about 5%, except beside narrow peaks and in dips. Those at the Fermi level are averaged over about 0.1 eV, so beside a steep edge they take in its tail.", "The rest of the states lies in shells that aren't named, such as most elements' outer s, or in no orbital, as between the atoms. Most metals' empty p shells aren't projected on, so their neighbours' counts and shares take in part of that weight.", "The d shell of Sc is wide enough to take in part of the neighbours' states, so its weight in the filled states and at the Fermi level can be too high."], "caution": "The crystal's structure or ground state is in some doubt; see the notes after the results.", "values": {"filled_shells": {"Sc 3d": {"electrons_per_atom": 1.9, "centre_eV": -1.51, "lower_mark_eV": -5.3, "upper_mark_eV": -0.2}, "P 3p": {"electrons_per_atom": 4.1, "centre_eV": -3.78, "lower_mark_eV": -4.9, "upper_mark_eV": -2.7}}, "states_at_the_fermi_level_per_eV_per_atom": 0.72, "mean_states_per_eV_per_atom_in_ranges_from_the_fermi_level": {"−1.5 to 0 eV": 0.81, "−0.3 to 0 eV": 0.79, "0 to 0.3 eV": 0.84, "0 to 1.5 eV": 0.95}, "shares_at_the_fermi_level_percent": {"Sc 3d": 86, "P 3p": 3, "the rest": 11}, "states_at_the_fermi_level_per_eV_per_atom_of_its_element": {"Sc 3d": 0.87, "P 3p": 0.064}}, "structure": {"cell": {"a": 5.873, "b": 6.8, "c": 7.624, "alpha": 83.08, "beta": 70.83, "gamma": 89.85}, "sites": [["Sc", "2i", 0.0054, 0.4414, 0.2986], ["Sc", "2i", 0.1803, 0.1761, 0.9509], ["Sc", "2i", 0.1822, 0.9005, 0.3255], ["Sc", "2i", 0.3714, 0.6994, 0.9434], ["Sc", "2i", 0.3922, 0.2503, 0.4933], ["P", "2i", 0.1999, 0.9099, 0.6984], ["P", "2i", 0.4533, 0.586, 0.2658]], "relaxed_in": "r²SCAN", "starting_structure": "a calculated one from the Alexandria database"}, "ground_state": {"method": "r²SCAN", "program": "our DFT code", "energy_above_hull_meV_per_atom": 25, "magnetic_order": "antiferromagnetic"}, "notes_on_the_results": {"notes": ["Within 1.5 eV of the Fermi level the density of states, per eV and atom and averaged over about 0.1 eV, is highest (1.20) at −0.75 eV. Within 1.5 eV of the Fermi level it is lowest (0.35) at the lower end of that range.", "The remaining notes are on the crystal's structure and ground state.", "The crystal's relaxation began in space group C2/c with 14 atoms in the primitive cell, and didn't keep that symmetry.", "DFT often gives a metal weak moments that the real one lacks, so this one's may not be real."]}, "run_times": {"this_property": ["Our DFT code, r²SCAN single point with density of states (28 atoms, 100 k-points, 576-point k-mesh for the density of states, spin-polarised): 6.5 min on 16 vCPUs (AMD EPYC)."]}}